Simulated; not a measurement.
{"formula": "Cs8Ni3O8", "space_group": "C2/m", "property": "relaxed structure and formation energy", "method": {"name": "r²SCAN+U+rVV10 (U = 2.4 eV on Ni)", "program": "dft", "known_error": "On oxides and halides with a U in our tests, it missed measured formation enthalpies by 0.03 eV per atom and volumes by 2% on average. Its competing phases and elements may have used any of our builds. Put on one zero, their energies agreed within 0.13 meV per atom in nine of ten, but about one magnetic run in fifty ended in another state."}, "notes": ["A learned potential took the relaxation's first steps, and DFT finished it. No distortion of lower symmetry was looked for, except any that an order of spins or orbitals brings, so the crystal may be unstable against one.", "The hull is built from a list of measured and predicted phases of these elements, in the same method. Most of those were relaxed by a learned potential and then loosely by DFT, which in a few left the potential's cell as it was.", "The energies of the metals with a U, and of O₂, F₂ and Cl₂, each have a shift that is fitted to measured formation enthalpies.", "A label such as Cs1 counts that element's sites, in the structure's order.", "The formation energy is relative to bcc Cs, Ni's fitted energy and O₂'s fitted energy.", "Our list of phases has no other structure of this formula, so none was compared.", "Its gap is called direct or indirect in the zone of the magnetic cell, which is twice as large as the crystal's primitive cell and folds its bands.", "In our tests on oxides, the gap in r²SCAN with a U missed measured ones by 0.5 eV on average, and was about as often too wide as too narrow.", "r²SCAN+U+rVV10 can choose the wrong magnetic order, or give one to a crystal that really has none."], "caution": "Some of these results are doubtful; see the notes after them.", "values": {"formation_energy_eV_per_atom": -1.262, "energy_above_hull_meV_per_atom": 19, "band_gap_eV": 1.48, "gap_is_direct": false, "least_direct_gap_eV": 1.5, "density_g_per_cm3": 4.65, "volume_Å3_per_atom": 25.68, "magnetic_order": "antiferromagnetic", "kind_of_order_is_decided_in_this_method": true, "net_moment_μB_per_formula_unit": 0.0, "dimensions_of_bonding": 3, "is_polar": false, "nearest_neighbours_Å": {"Ni–O": 1.69, "Cs–O": 2.89}, "neighbours": {"Cs1": "5 O (4 at 2.90 to 3.07 and 1 at 3.74 Å) and 2 Ni at 3.73 Å [2 more O at 4.43 Å]", "Cs2 and Cs3": "5 O at 2.89 to 3.17 Å", "Cs4": "5 O at 2.90 to 3.08 Å", "Ni1": "2 O at 1.69 Å (180° apart)", "Ni2": "3 O (1 at 1.74, 1 at 1.75 and 1 at 1.81 Å) [NiO₃ trigonal plane]", "O1": "1 Ni at 1.69 Å and 5 Cs (1 at 2.90, 3 at 3.05 and 1 at 3.74 Å)", "O2, O3 and O4": "1 Ni at 1.74 to 1.81 Å and 5 Cs at 2.89 to 3.17 Å"}, "shortest_distances_of_other_pairs_Å": {"Cs–Ni": 3.41, "Cs–Cs": 3.96}, "lowest_mixture_of_other_formulas": [{"formula": "Cs3NiO3", "space_group": "P-1", "share_of_atoms": 0.737, "formation_energy_eV_per_atom": -1.29, "structure_is_by_analogy": true}, {"formula": "Cs2NiO2", "space_group": "I4/mmm", "share_of_atoms": 0.263, "formation_energy_eV_per_atom": -1.255, "structure_is_from": "the Materials Project"}], "energy_above_that_mixture_meV_per_atom": 19}, "structure": {"cell": {"a": 20.298, "b": 5.989, "c": 8.324, "beta": 105.34}, "sites": [["Cs", "4i", 0.1048, 0, 0.4714], ["Cs", "4i", 0.1687, 0, 0.9662], ["Cs", "4i", 0.3057, 0, 0.7042], ["Cs", "4i", 0.4786, 0, 0.2518], ["Ni", "2a", 0, 0, 0], ["Ni", "4i", 0.3117, 0, 0.2925], ["O", "4i", 0.015, 0, 0.8101], ["O", "4i", 0.2327, 0, 0.3395], ["O", "4i", 0.3259, 0, 0.0955], ["O", "4i", 0.3873, 0, 0.4675]], "relaxed_in": "r²SCAN+U+rVV10 (U = 2.4 eV on Ni)", "before_relaxation": {"source": "a calculated one from the Alexandria database", "space_group": "C2/m", "cell": {"a": 21.175, "b": 6.051, "c": 8.731, "beta": 107.22}, "sites": [["Cs", "4i", 0.1056, 0, 0.4515], ["Cs", "4i", 0.1698, 0, 0.9683], ["Cs", "4i", 0.3026, 0, 0.6917], ["Cs", "4i", 0.4725, 0, 0.2564], ["Ni", "2a", 0, 0, 0], ["Ni", "4i", 0.312, 0, 0.2966], ["O", "4i", 0.0147, 0, 0.8174], ["O", "4i", 0.234, 0, 0.3351], ["O", "4i", 0.3233, 0, 0.1061], ["O", "4i", 0.3848, 0, 0.4727]]}}, "notes_on_the_results": {"notes": ["Occupations of the d shells' natural orbitals, out of 1 for each spin, with U = 2.4 eV on Ni: Ni1, majority 1.00 × 4, 0.86 and minority 0.99 × 2, 0.83, 0.35, 0.34; Ni2, majority 1.00 × 2, 0.99 × 2, 0.96 and minority 1.00, 0.94, 0.51, 0.47, 0.32.", "The electrons with a U may settle in several states, and this is the lowest that a search found in this cell."]}, "run_times": {"relaxation_and_ground_state": ["The learned potential PET-OMat, first guess at the structure, which DFT may not use (19 atoms): 10 s on 4 vCPUs (AMD EPYC).", "r²SCAN+U+rVV10 single point, 20 runs (spin-polarised): from 10 s (19 atoms, 24 k-points, light settings) to 90 s (38 atoms, 50 k-points) on 16 vCPUs (Intel Xeon), summing to 8.4 min.", "r²SCAN+U+rVV10 search for the lowest filling of the orbitals (19 atoms, 6 k-points, spin-polarised, light settings): 9.8 min on 4 vCPUs (Intel Xeon).", "r²SCAN+U+rVV10 search for the lowest filling of the orbitals (38 atoms, 4 k-points, spin-polarised, light settings): 37 s on 16 vCPUs (Intel Xeon).", "r²SCAN+U+rVV10 relaxation (19 atoms, 24 k-points, spin-polarised, 10 steps): 39 s on 16 vCPUs (Intel Xeon).", "r²SCAN+U+rVV10 single point (19 atoms, 24 k-points, light settings): 80 s on 4 vCPUs (Intel Xeon).", "r²SCAN+U+rVV10 single point with band energies, 2 runs (38 atoms, 50 k-points, spin-polarised): 2.4 min (bands at 77 k-points) and 2.5 min (bands at 53 k-points) on 16 vCPUs (Intel Xeon).", "Together these used 4.6 vCPU-hours."]}}